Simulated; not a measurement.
{"formula": "C24H30Co2N4O16", "space_group": "P-1", "property": "relaxed structure and formation energy", "method": {"name": "r²SCAN+rVV10", "program": "dft", "known_error": "On molecular and organic crystals with hydrogen in our tests, none with a Hubbard U, it put 14 formation energies 0.1 eV per atom below their measured enthalpies, and made volumes 5% too small, on average. Its competing phases and elements may have used any of our builds. Put on one zero, their energies agreed within 0.13 meV per atom in nine of ten, but about one magnetic run in fifty ended in another state."}, "notes": ["The hull is built from a list of measured and predicted phases of these elements, in the same method. Most of those were relaxed by a learned potential and then loosely by DFT, which in a few left the potential's cell as it was.", "In our tests the cohesive energies of 22 transition metals missed by 0.4 eV per atom on average, and a compound carries its elements' errors in proportion.", "The formation energy leaves out zero-point energy, which matters with so much hydrogen.", "The cohesive energy is relative to free atoms, and not to free molecules.", "An organic compound can lie far above the hull and still keep, since its bonds change only over high barriers.", "The groups are judged by their atoms' distances, and leave out bonds to metals.", "A label such as N1 counts that element's sites, in the structure's order.", "The formation energy is relative to N₂ molecules, H₂ molecules, ferromagnetic fcc Co (lower in r²SCAN+rVV10 than its usual form), graphite and O₂ molecules.", "Our list of phases has no other structure of this formula, so none was compared.", "Without a U, the gap in r²SCAN+rVV10 of a compound with moments on an open d shell can be several times too narrow.", "r²SCAN+rVV10 can choose the wrong magnetic order, or give one to a crystal that really has none."], "values": {"formation_energy_eV_per_atom": -0.548, "energy_above_hull_meV_per_atom": 143, "cohesive_energy_eV_per_atom": 4.89, "band_gap_eV": 1.53, "gap_is_direct": true, "least_direct_gap_eV": 1.53, "density_g_per_cm3": 1.83, "volume_Å3_per_atom": 8.92, "magnetic_order": "antiferromagnetic", "kind_of_order_is_decided_in_this_method": true, "net_moment_μB_per_formula_unit": 0.0, "covalent_groups_of_non_metals_per_formula_unit": {"C7H3NO4": 2, "C10H8N2": 1, "H2O": 8}, "dimensions_of_bonding": 0, "is_polar": false, "nearest_neighbours_Å": {"H–O": 0.98, "H–C": 1.08, "C–O": 1.24, "N–C": 1.34, "C–C": 1.38, "Co–O": 2.05}, "neighbours": {"N1 and N2": "2 C at 1.34 to 1.35 Å (117 to 118° apart) and 1 Co at 2.11 Å", "H1, H2, H5, H11 and H15": "1 O at 0.98 Å, facing 1 O at 1.76 to 1.82 Å (O–H···O 162 to 177°)", "H3, H4, H7, H8, H9, H10 and H12": "1 C at 1.08 Å", "H6, H13 and H14": "1 O at 0.98 to 0.99 Å, facing 1 O at 1.64 to 1.74 Å (O–H···O 173 to 176°)", "Co": "4 O (1 at 2.05, 2 at 2.08 and 1 at 2.10 Å) and 2 N at 2.11 Å [CoO₄N₂ octahedron, angles 78 to 102°]", "C1 and C2": "3 C at 1.39 to 1.51 Å", "C3, C9 and C12": "1 H at 1.08 Å, 1 N at 1.34 Å and 1 C at 1.38 to 1.39 Å (N–C–C 122 to 123°)", "C4": "1 N at 1.35 Å and 2 C at 1.38 and 1.51 Å", "C5, C6, C8 and C10": "1 H at 1.08 Å and 2 C at 1.38 to 1.40 Å (C–C–C 119 to 120°)", "C7 and C11": "2 O at 1.24 to 1.28 Å (125° apart) and 1 C at 1.51 Å", "O1, O4 and O7": "2 H at 0.98 to 0.99 Å (105 to 110° apart) and 1 Co at 2.05 to 2.10 Å", "O2, O5 and O8": "1 C at 1.24 to 1.27 Å", "O3": "1 C at 1.28 Å and 1 Co at 2.08 Å (C–O–Co 114°)", "O6": "2 H at 0.98 Å (106° apart)"}, "lowest_mixture_of_other_formulas": [{"formula": "(NH4)2CO3·H2O", "space_group": "Pnma", "share_of_atoms": 0.373, "formation_energy_eV_per_atom": -0.855, "structure_is_from": "OQMD"}, {"formula": "C", "share_of_atoms": 0.287}, {"formula": "H2O", "space_group": "R-3", "share_of_atoms": 0.197, "formation_energy_eV_per_atom": -1.067, "structure_is_from": "the Materials Project"}, {"formula": "(NH4)4(CO3)(HCO3)2·H2O", "space_group": "Fmm2", "share_of_atoms": 0.081, "formation_energy_eV_per_atom": -0.915, "structure_is_from": "the Materials Project"}, {"formula": "Co3O4", "space_group": "Fd-3m", "share_of_atoms": 0.061, "formation_energy_eV_per_atom": -1.409, "structure_is_from": "the Materials Project"}], "energy_above_that_mixture_meV_per_atom": 143}, "structure": {"cell": {"a": 6.182, "b": 9.35, "c": 11.965, "alpha": 83.63, "beta": 82.44, "gamma": 83.67}, "sites": [["N", "2i", 0.1072, 0.2744, 0.245], ["N", "2i", 0.0975, 0.8297, 0.3332], ["H", "2i", 0.0245, 0.0478, 0.8852], ["H", "2i", 0.013, 0.113, 0.0757], ["H", "2i", 0.2383, 0.1204, 0.6469], ["H", "2i", 0.2838, 0.5687, 0.0881], ["H", "2i", 0.2702, -0.0095, 0.4905], ["H", "2i", 0.2692, 0.7898, 0.0166], ["H", "2i", 0.32, 0.342, 0.5282], ["H", "2i", 0.3726, 0.5203, 0.4278], ["H", "2i", 0.3583, 0.5019, 0.7422], ["H", "2i", 0.4093, 0.3186, 0.1618], ["H", "2i", 0.4138, 0.1116, 0.4194], ["H", "2i", 0.4259, 0.7551, 0.3201], ["H", "2i", 0.5057, 0.7841, 0.0508], ["H", "2i", 0.4983, 0.0829, 0.1165], ["H", "2i", 0.5375, 0.9261, 0.1792], ["Co", "2i", 0.1496, 0.0478, 0.2819], ["C", "2i", 0.0202, 0.5674, 0.4639], ["C", "2i", 0.0496, 0.4468, 0.8342], ["C", "2i", 0.1068, 0.2021, 0.627], ["C", "2i", 0.1035, 0.675, 0.7276], ["C", "2i", 0.1514, 0.3286, 0.5613], ["C", "2i", 0.1692, 0.5018, 0.1399], ["C", "2i", 0.1372, 0.2957, 0.8739], ["C", "2i", 0.1877, 0.5378, 0.766], ["C", "2i", 0.2409, 0.3623, 0.1814], ["C", "2i", 0.2314, 0.5975, 0.4167], ["C", "2i", 0.2401, 0.776, 0.6486], ["C", "2i", 0.2626, 0.7289, 0.3544], ["O", "2i", 0.0258, 0.9528, 0.8572], ["O", "2i", 0.009, 0.2171, 0.9385], ["O", "2i", 0.1378, 0.896, 0.6149], ["O", "2i", 0.3383, 0.0253, 0.4151], ["O", "2i", 0.3322, 0.2556, 0.8389], ["O", "2i", 0.4228, 0.7946, 0.9858], ["O", "2i", 0.4429, 0.0167, 0.1822], ["O", "2i", 0.4361, 0.7372, 0.6194]], "relaxed_in": "r²SCAN+rVV10", "before_relaxation": {"source": "a measured one from the Crystallography Open Database", "space_group": "P-1", "cell": {"a": 6.413, "b": 9.763, "c": 12.113, "alpha": 79.54, "beta": 79.26, "gamma": 80.61}, "sites": [["N", "2i", 0.0875, 0.2738, 0.2358], ["N", "2i", 0.1027, 0.8315, 0.3414], ["H", "2i", 0.021, 0.037, 0.884], ["H", "2i", 0.045, 0.087, 0.084], ["H", "2i", 0.2076, 0.1382, 0.6527], ["H", "2i", 0.24, 0.5617, 0.0942], ["H", "2i", 0.255, 0.013, 0.478], ["H", "2i", 0.274, 0.792, 0.011], ["H", "2i", 0.2819, 0.3498, 0.5496], ["H", "2i", 0.3436, 0.5385, 0.4467], ["H", "2i", 0.347, 0.5099, 0.7477], ["H", "2i", 0.3606, 0.3303, 0.1537], ["H", "2i", 0.383, 0.106, 0.416], ["H", "2i", 0.399, 0.7545, 0.3528], ["H", "2i", 0.474, 0.786, 0.05], ["H", "2i", 0.499, 0.076, 0.128], ["H", "2i", 0.499, 0.946, 0.167], ["Co", "2i", 0.1424, 0.0484, 0.2814], ["C", "2i", 0.0224, 0.5683, 0.4655], ["C", "2i", 0.0678, 0.4475, 0.8346], ["C", "2i", 0.0948, 0.2034, 0.6299], ["C", "2i", 0.1188, 0.6764, 0.7336], ["C", "2i", 0.1409, 0.3313, 0.5683], ["C", "2i", 0.1451, 0.5024, 0.1373], ["C", "2i", 0.1561, 0.2942, 0.8718], ["C", "2i", 0.202, 0.5401, 0.7683], ["C", "2i", 0.2163, 0.3632, 0.1735], ["C", "2i", 0.2266, 0.604, 0.4303], ["C", "2i", 0.2559, 0.7791, 0.6572], ["C", "2i", 0.2592, 0.7335, 0.3721], ["O", "2i", 0.0009, 0.9602, 0.8606], ["O", "2i", 0.0254, 0.2156, 0.93], ["O", "2i", 0.1574, 0.9002, 0.6255], ["O", "2i", 0.306, 0.0431, 0.4142], ["O", "2i", 0.3478, 0.2568, 0.8392], ["O", "2i", 0.4062, 0.7919, 0.9872], ["O", "2i", 0.4429, 0.013, 0.1835], ["O", "2i", 0.4475, 0.7405, 0.6265]]}}, "measured": ["The calculation began from the structure of COD 2206227 (Zhang, Acta Crystallographica E, 2005, doi:10.1107/S1600536805015473)."], "notes_on_the_results": {"notes": ["DFT reaches this structure both by itself and after a learned potential has taken the relaxation's first steps. No distortion of lower symmetry was looked for, except any that an order of spins or orbitals brings, so the crystal may be unstable against one.", "The lowest orders that were compared lie within 1 meV per magnetic atom of each other, so in this method the crystal would order only below about 10 K, if at all, unless other pairs of spins couple more strongly.", "Its volume ends 7% smaller than in the measured structure from which it began. The calculation leaves out thermal and zero-point expansion.", "The strongest bonds, judged by their lengths, form separate Co₂C₂₄O₁₄N₄H₂₆ and H₂O groups, and the shortest contact between those is H–O at 1.64 Å. Between atoms other than H it is O–O at 2.63 Å.", "The band gap is direct, at the zone-boundary point k = (0.5, 0, 0). The valence bands are as high at the zone-boundary point k = (0.5, 0.5, 0.5), to within 0.01 eV. Here k is in the reciprocal axes of the conventional cell."]}, "run_times": {"relaxation_and_ground_state": ["The learned potential PET-OMat, first guess at the structure, which DFT may not use (76 atoms): 36 s on 4 vCPUs (AMD EPYC).", "r²SCAN+rVV10 single point, 29 runs: from 12 s (76 atoms, 12 k-points, light settings) to 89 s (76 atoms, 32 k-points, spin-polarised, light settings) on 16 vCPUs, summing to 19 min.", "r²SCAN+rVV10 relaxation, 8 runs (spin-polarised): from 26 s (76 atoms, 12 k-points, 2 steps) to 2.5 min (76 atoms, 64 k-points, 2 steps) on 16 vCPUs, summing to 12 min.", "r²SCAN+rVV10 single point with band energies, 3 runs (76 atoms, 64 k-points, spin-polarised): from 3.0 min (bands at 30 k-points) to 4.0 min (bands at 85 k-points) on 16 vCPUs (Intel Xeon), summing to 10 min.", "Together these used 11 vCPU-hours."]}}